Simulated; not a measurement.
{"formula": "SrMn4P2", "space_group": "Cmmm", "property": "magnetic ordering temperature, exchange couplings and magnons", "method": {"name": "r²SCAN linear response, with a classical Monte Carlo", "program": "The DFT code and UppASD 6.0.2"}, "notes": ["These values belong to the calculated collinear order, which may well not be the real one, and another order would have others.", "The spins are turned slightly, with all the electrons free to relax, and the energy is mapped on E = −Σ J e·e over pairs of unit vectors, so a positive J favours parallel spins.", "The model leaves out anisotropy, which can hold a collinear order against a small gain.", "The Curie–Weiss temperature is much rougher than an ordering temperature, and can have the wrong sign where couplings compete.", "A coupling's neighbours are the number of such pairs that an atom of its first site has, on average.", "An element's sites are numbered as they come in the structure.", "The remaining notes are on the crystal's structure and ground state.", "r²SCAN can give a metal moments that are too large, or that the real one lacks, and can choose the wrong order.", "r²SCAN's large moments on Mn made several metals' volumes over 5% too large in our tests."], "caution": "Some of these results are doubtful; see the notes after them.", "values": {"neel_temperature_K": null, "mean_field_temperature_K": null, "curie_weiss_temperature_K": -483, "model_keeps_the_order": false, "magnon_bandwidth_meV": null, "mean_spins_with_what_they_induce_μB": {"Mn1": 3.56, "Mn2": 2.86}, "chief_couplings": [{"pair": "Mn2–Mn2", "distance_Å": 2.6, "neighbours": 2, "spins": "parallel", "J_meV": -229.2}, {"pair": "Mn2–Mn2", "distance_Å": 3.77, "neighbours": 2, "spins": "parallel", "J_meV": -6.0}, {"pair": "Mn2–Mn2", "distance_Å": 3.91, "neighbours": 2, "spins": "parallel", "J_meV": 29.6}, {"pair": "Mn2–Mn2", "distance_Å": 5.94, "neighbours": 2, "spins": "parallel", "J_meV": 50.5}, {"pair": "Mn2–Mn2", "distance_Å": 7.55, "neighbours": 2, "spins": "parallel", "J_meV": -15.1}, {"pair": "Mn1–Mn1", "distance_Å": 2.68, "neighbours": 2, "spins": "parallel", "J_meV": -12.3}, {"pair": "Mn1–Mn1", "distance_Å": 3.77, "neighbours": 2, "spins": "parallel", "J_meV": 6.6}, {"pair": "Mn1–Mn2", "distance_Å": 2.69, "neighbours": 2, "spins": "opposed", "J_meV": 8.7}, {"pair": "Mn1–Mn2", "distance_Å": 2.72, "neighbours": 4, "spins": "opposed", "J_meV": 0.37}, {"pair": "Mn1–Mn2", "distance_Å": 4.63, "neighbours": 4, "spins": "opposed", "J_meV": -15.2}, {"pair": "Mn1–Mn2", "distance_Å": 6.91, "neighbours": 4, "spins": "parallel", "J_meV": 2.3}]}, "structure": {"cell": {"a": 3.774, "b": 16.41, "c": 3.907}, "sites": [["Sr", "2a", 0, 0, 0], ["Mn", "4i", 0, 0.308, 0], ["Mn", "4j", 0, 0.1954, 0.5], ["P", "4j", 0, 0.3933, 0.5]], "relaxed_in": "r²SCAN", "starting_structure": "a calculated one from the Alexandria database"}, "ground_state": {"method": "r²SCAN", "program": "dft", "energy_above_hull_meV_per_atom": 95, "magnetic_order": "antiferromagnetic"}, "notes_on_the_results": {"notes": ["In this calculation it is a metal.", "All of one atom's couplings add up to: Mn1 +67.9, Mn2 −331 meV. In such a sum each counts as positive where it favours this order. The model fades them out between 12 and 24 Å, and each sum is of the faded ones, though the chief couplings are given whole. In the model, parallel spins lie 18 meV per spin above this order, with the structure held.", "Cooled in UppASD, the model ends in a spiral or canted state, 200 meV per spin below this order. In that state the Mn2–Mn2 pairs at 2.60 Å that are parallel in this order have a mean cosine of −0.93, and the Mn2–Mn2 pairs at 5.94 Å that are parallel in this order have a mean cosine of −0.49.", "In a classical Monte Carlo (UppASD) the cooled state orders at 374 K, against 1780 K in mean field. Since that state isn't the collinear order that was calculated, neither of its temperatures is given as a value. Couplings from small turns may not hold so far from the calculated order, so they suggest only that turning some spins would lower it.", "The response is on a k-mesh of 360 points, with a smearing of 0.1 eV.", "A metal's distant couplings converge slowly. In our test on 142 metals of up to 16 atoms, by the force theorem, a k-mesh 1.5 times as fine, with the couplings faded out by 36 Å, changed the mean-field temperature by a median 1%. It changed those stiffnesses and magnon speeds that we would give as values by a median 3%, and one in ten by over 14%, and it reversed the order's stability against small turns in 9 of the metals."]}, "run_times": {"this_property": ["r²SCAN single point (14 atoms, 64 k-points, spin-polarised, light settings): 12 s on 4 vCPUs (AMD EPYC).", "r²SCAN single point with exchange couplings (14 atoms, 360 k-points, spin-polarised): 39 min on 16 vCPUs (Intel Xeon).", "UppASD, classical Heisenberg Monte Carlo temperature scan with the model's ground state (8 spins and 7,584 couplings per cell, supercells of some thousands of spins): 15 min on 4 vCPUs (AMD EPYC).", "Together these used 11 vCPU-hours."]}}